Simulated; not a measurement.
{"formula": "HfZrIn2", "space_group": "Cmmm", "property": "orbital make-up of the electronic states", "method": {"name": "r²SCAN, with Löwdin's projections of the states", "program": "our DFT code", "known_error": "In our tests on 61 crystals, our DFT code and VASP agreed within 0.05 eV on a centre and 1 point on a share nine times in ten, but another choice of orbitals often changes a share by 10 to 60% of itself, and typically moves a centre by 0.1 eV, or by 0.3 for an early metal's d and 0.7 for a metal's p."}, "notes": ["Our DFT code projects the states on free atoms' orbitals, made orthogonal by Löwdin's method, and our own script averages over energy, so counts and shares are approximate.", "A shell's centre is the mean energy of the middle 80% of its filled states, over all its element's atoms, and its marks are the means around their 10% and 90% points. Its count includes its share of the bonds, so a formally empty shell has one too.", "Energies are from the Fermi level, and states are counted down to −17 eV. A shell may have gaps between its marks, so its centre is a mean and needn't be a level. Weight in a distant band can pull a mark far out, and the centre too.", "Densities of states are of both spins, and are converged to about 5%, except beside narrow peaks and in dips. Those at the Fermi level are averaged over about 0.1 eV, so beside a steep edge they take in its tail.", "The rest of the states lies in shells that aren't named, such as most elements' outer s, or in no orbital, as between the atoms. Most metals' empty p shells aren't projected on, so their neighbours' counts and shares take in part of that weight.", "These states are calculated without spin–orbit coupling, which would split Hf 5d and In 5p."], "structure": {"cell": {"a": 6.243, "b": 8.874, "c": 3.124}, "sites": [["Hf", "2a", 0, 0, 0], ["Zr", "2b", 0.5, 0, 0], ["In", "4f", 0.25, 0.25, 0.5]], "relaxed_in": "r²SCAN", "starting_structure": "a calculated one from the Alexandria database"}, "values": {"filled_shells": {"Hf 5d": {"electrons_per_atom": 3.1, "centre_eV": -1.76, "lower_mark_eV": -5.2, "upper_mark_eV": -0.3}, "Zr 4d": {"electrons_per_atom": 3.2, "centre_eV": -1.6, "lower_mark_eV": -4.7, "upper_mark_eV": -0.3}, "In 5s": {"electrons_per_atom": 1.0, "centre_eV": -6.28, "lower_mark_eV": -8.6, "upper_mark_eV": -3.0}, "In 5p": {"electrons_per_atom": 2.3, "centre_eV": -2.99, "lower_mark_eV": -6.9, "upper_mark_eV": -0.9}}, "states_at_the_fermi_level_per_eV_per_atom": 0.55, "mean_states_per_eV_per_atom_in_ranges_from_the_fermi_level": {"−1.5 to 0 eV": 0.7, "−0.3 to 0 eV": 0.65, "0 to 0.3 eV": 0.49, "0 to 1.5 eV": 0.52}, "shares_at_the_fermi_level_percent": {"Zr 4d": 40, "Hf 5d": 38, "In 5p": 15, "In 5s": 2, "the rest": 5}, "states_at_the_fermi_level_per_eV_per_atom_of_its_element": {"Hf 5d": 0.83, "Zr 4d": 0.88, "In 5s": 0.023, "In 5p": 0.17}}, "ground_state": {"method": "r²SCAN", "program": "our DFT code", "energy_above_hull_meV_per_atom": 3, "magnetic_order": "none"}, "notes_on_the_results": {"notes": ["Within 1.5 eV of the Fermi level the density of states, per eV and atom and averaged over about 0.1 eV, is highest (0.94) at −0.70 eV. It stays above half of that from −1.23 to +0.18 eV. Within 1.5 eV of the Fermi level it is lowest (0.43) at +0.70 eV."]}, "run_times": {"this_property": ["Our DFT code, r²SCAN single point with density of states (4 atoms, 539 k-points, 3,549-point k-mesh for the density of states): 35 s on 4 vCPUs (AMD EPYC)."]}}